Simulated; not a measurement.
{"property": "adsorption energy beyond DFT", "adsorbate": "SiMe3(NMe2)", "adsorbate_name": "(dimethylamino)trimethylsilane", "adsorbate_formula": "C5H15NSi", "surface": "amorphous SiO₂ with 4.1 OH per nm²", "series": ["Adsorption of trimethylsilyl compounds, Me3SiX, on amorphous SiO₂ with 4.1 OH per nm², changing the group X", "Adsorption of SiMe3(NMe2) on hydroxylated amorphous oxides, changing the oxide", "Adsorption of SiMe3(NMe2) on hydroxylated SiO₂, changing its form and face", "Adsorption of SiMe3(NMe2) on the metals, nitrides and oxides that meet in selective deposition, changing the surface", "Adsorption of SiMe3(NMe2) on amorphous SiO₂, changing how the surface is ended"], "definition": "The energy of the slab with one adsorbate, less those of the relaxed clean slab and the free adsorbate, so that a negative one means binding. It has no zero-point, thermal or spin–orbit term.", "slab": "The slab was cut from a glass that the learned potential PET-MAD-S 1.6 quenched from the melt, and that r²SCAN+rVV10 relaxed to zero stress. Its lower part is held, and the cut bonds there are capped with H or OH. That potential chose which silanols to condense, and annealed the top, and r²SCAN+rVV10 then chose among several forms. Its cell has 60 O, 29 Si and 12 H, and one adsorbate on one side, which is 0.69 per nm².", "structures": "A value beyond DFT is from single points on r²SCAN+rVV10's lattice and structures, and not at its own minimum. The structure with the adsorbate is the lowest found in which it stays whole, from poses that learned potentials proposed. No atom of it is within bonding distance of the surface. It accepts 1 hydrogen bond.", "methods": {"RPA": "Exact exchange and the RPA's correlation on PBEsol's orbitals, with PAW, cutoffs of 570 eV for the orbitals and 200 eV for the response, and the DFT code's own corrections for that cutoff and for the mesh. It takes the whole slab, without spin, in a cell 24 Å high, with the Γ point, and the free adsorbate in a box. rSE adds renormalised single excitations.", "CCSD(T)-corrected": "The slab's value in RPA+rSE, plus CCSD(T)'s less RPA+rSE's on the slab's atoms that lie round the adsorbate, which are cut alike from the clean slab. With H on their 13 cut bonds they make a cluster of 3 separate pieces, H10O7Si5, H4O2Si and H2O. CCSD(T) is MP2, extrapolated from triple- and quadruple-zeta sets with half of the counterpoise correction, plus its difference from MP2 in the smaller set, with frozen cores, frozen natural orbitals and a tolerance of 1 meV. The sets are correlation-consistent, with diffuse functions on N and O. The cluster's RPA is extrapolated like its MP2, and its functionals take the larger set.", "the functionals": "Plane-wave PAW DFT, with a dipole correction and Gaussian smearing of 0.01 eV, extrapolated to none. r²SCAN+rVV10 relaxed the slabs at a cutoff of 570 eV with the Γ point. rev-vdW-DF2, RPBE-D3, HSE06-D3 and ωB97M-V are self-consistent single points on those structures, at 510 eV (570 for ωB97M-V). D3 is the dftd3 library's, with zero damping for RPBE and Becke–Johnson damping for HSE06. The free adsorbate is in a box, at Γ, relaxed from a conformer that the learned potential OrbMol chose. The DFT code's cutoffs are the middle of a smooth edge, and its single points have its search for lower electronic states. The slab's runs have no spin, and that with the adsorbate was tested for a magnetic state."}, "known_errors": {"beyond DFT": "This sort of face and adsorbate is unchecked against measurements. Against 14 measured energies of small molecules on hydroxylated silica, CCSD(T)-corrected erred by 0.43 eV (79%) on average, nearly all by binding too strongly, which missed our marks; r²SCAN+rVV10 erred by 0.51 eV (95%) in the same cases. All but one set a powder against the best site of one patch of glass, which is a hollow or a strained Si. In tests of convergence alone, a finer mesh or a higher response cutoff moved the RPA by 0.01 eV (1%) on average. A larger cluster moved the corrected value by 0.01 eV (1%). It also keeps the difference between RPA+rSE in plane waves and in Gaussians, which was 0.02 eV (2%) on average and 0.09 eV at most.", "the functionals": "Against 14 measured energies of small molecules on hydroxylated silica, r²SCAN+rVV10 failed our check. It missed them by 0.51 eV on average (95% of their mean), mostly binding too strongly, and changes between like cases by 0.30 eV (326%). The other methods' errors in the energies were 83% in rev-vdW-DF2, 78% in RPBE-D3, 101% in HSE06-D3 and 93% in ωB97M-V. All but one of those cases set a powder against the best site of a small patch of glass, which has deep hollows and strained Si. They leave out additions across a Si–O bond, by a rule made after the first results. On quartz, the one crystal, r²SCAN+rVV10's error was 5%. None of those adsorbates had Si. In 76 adsorptions of molecules on silicon and, less often, its oxide and nitride, mostly weak ones, the mean differences from our values corrected to CCSD(T) were 8% (0.05 eV) for r²SCAN+rVV10, 10% for rev-vdW-DF2, 12% for ωB97M-V, 15% for RPBE-D3 and 17% for HSE06-D3. In 70 random cases, two searches that were at least as thorough as this one differed by over 0.05 eV in five (by up to 1.2 eV, or about 50%), and in a sixth only one of them found a minimum with the molecule whole. So a lower structure is missed in a few per cent or more. In 25 cases, 1.3 to 2 times the area moved the energy by 0.02 eV on average (1%), and 0.19 at most. In 27 cases on nine crystalline faces, a slab half as thick again moved it by 0.01 eV on average (1%) and 0.08 at most, but on rutile TiO₂(110) the thickness moved it by up to 0.3 eV (12%). "}, "notes": ["This is one patch of 1.5 nm² of one glass, whose sites differ from each other and from other patches'. It has strained small rings, and hollows about 5 Å deep.", "The energies here count from a higher, metastable form."], "adsorption_energy_eV": {"CCSD(T)-corrected": -0.94, "RPA+rSE": -1.01, "RPA": -0.85, "r²SCAN+rVV10": -1.08, "rev-vdW-DF2": -1.07, "RPBE-D3": -1.11, "HSE06-D3": -1.16, "ωB97M-V": -1.03}, "agreement": "All the methods agree on the sign.", "by_how_much_each_binds_more_than_that_CCSD(T)_value_percent": {"RPA+rSE": 7, "RPA": -10, "r²SCAN+rVV10": 15, "rev-vdW-DF2": 14, "RPBE-D3": 18, "HSE06-D3": 23, "ωB97M-V": 10}, "parts_of_RPA+rSE_eV": {"without_correlation": 0.42, "RPA_correlation": -1.27, "single_excitations": -0.16}, "the_cluster": {"adsorption_energy_on_it_alone_eV": {"r²SCAN+rVV10": -0.7, "ωB97M-V": -0.61, "Hartree–Fock": 0.34, "MP2": -0.62, "RPA": -0.49, "RPA+rSE": -0.66, "CCSD(T)": -0.58}, "the_slab's_CCSD(T)_value_with_r²SCAN+rVV10_in_place_of_RPA+rSE_eV": -0.96, "whole_counterpoise_correction_of_extrapolated_MP2_eV": 0.016, "largest_T1_diagnostic": 0.012, "structure": {"about": "In Å, with z along the outward normal. The cluster's last 13 H are its caps.", "adsorbate": ["Si 0.00 0.00 0.00", "C 1.00 1.38 -0.74", "H 1.42 2.05 0.01", "H 1.84 0.95 -1.29", "H 0.44 1.99 -1.45", "C 0.97 -0.78 1.39", "H 1.93 -1.14 1.00", "H 0.45 -1.64 1.83", "H 1.20 -0.07 2.19", "C -0.47 -1.28 -1.26", "H -0.81 -2.21 -0.80", "H 0.39 -1.52 -1.89", "H -1.27 -0.93 -1.91", "C -2.37 -0.31 1.33", "N -1.53 0.69 0.64", "C -1.37 1.88 1.48", "H -2.52 -1.17 0.68", "H -3.35 0.13 1.55", "H -1.92 -0.64 2.27", "H -0.79 2.64 0.95", "H -0.86 1.65 2.43", "H -2.35 2.30 1.71"], "cluster": ["Si -1.27 -0.47 -5.07", "Si -0.57 -3.50 -4.60", "O -0.62 -1.87 -4.54", "O -0.87 0.79 -4.10", "O 0.37 -4.20 -3.47", "Si -1.40 2.34 -4.02", "O -3.88 -1.96 -3.32", "O -2.90 2.38 -3.42", "Si -4.34 -3.09 -2.27", "Si -1.40 4.67 -2.39", "Si -3.39 2.78 -1.89", "O -2.39 3.96 -1.32", "O -0.61 3.41 -3.07", "O -3.42 -2.91 -0.95", "H -3.49 -3.59 -0.27", "O 4.67 -1.00 -0.57", "H 5.04 -0.10 -0.67", "O -3.40 1.49 -0.93", "H -2.55 1.16 -0.38", "H -0.81 -0.20 -6.46", "H -2.75 -0.50 -5.17", "H -0.12 -3.97 -5.94", "H -1.95 -4.00 -4.38", "H 0.73 -5.00 -3.07", "H -1.19 2.93 -5.37", "H -4.05 -1.64 -4.21", "H -4.12 -4.46 -2.81", "H -5.77 -2.84 -1.96", "H -2.28 5.47 -3.28", "H -0.38 5.63 -1.90", "H -4.76 3.33 -1.99", "H 4.74 -1.56 -1.35"]}}, "run_times": ["r²SCAN+rVV10 and ωB97M-V on capped clusters or the free adsorbate, in a quadruple-zeta basis, in the DFT code, 2 runs (22 to 54 atoms): 6 to 13 s each on one H100.", "MP2 on capped clusters or the adsorbate, in triple- and quadruple-zeta bases, in the DFT code (54 atoms): 116 s on one H200.", "MP2 on capped clusters or the adsorbate, in triple- and quadruple-zeta bases, in the DFT code (22 atoms): 7 s on one H100.", "the RPA on PBEsol's orbitals, for capped clusters or the adsorbate, in triple- and quadruple-zeta bases, in the DFT code (54 atoms): 118 s on one H200.", "the RPA on PBEsol's orbitals, for capped clusters or the adsorbate, in triple- and quadruple-zeta bases, in the DFT code (22 atoms): 8 s on one H100.", "CCSD(T) on capped clusters or the free adsorbate, in a triple-zeta basis, in the DFT code (54 atoms): 43 s on one H100.", "CCSD(T) on capped clusters or the free adsorbate, in a triple-zeta basis, in the DFT code (22 atoms): 9 s on one H200.", "the RPA on PBEsol's orbitals, in the DFT code, 2 runs (101 to 123 atoms): 70 to 87 s each on one H200.", "the RPA on PBEsol's orbitals, for the free adsorbate, in the DFT code (22 atoms): 42 s on one H200."]}